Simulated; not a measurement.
{"formula": "Sr2ZnMoO6", "space_group": "I4/m", "property": "point defect", "of": {"defect": "Al on Zn's site"}, "method": {"name": "r²SCAN supercell at one k-point, searched from several starting structures in PBEsol, relaxed in VASP, given its energies by single points in our DFT code, corrected for its size, and set against HSE06's band edges", "program": "VASP 6.6.1 for the supercells' structures, with our DFT code for their energies, our DFT code for the band edges and the permittivity, and pydefect 0.10.1 for the correction", "known_error": "Twenty donors' levels were 0.15 eV from measured ones on average, but the seven deeper than 0.1 eV were 0.4 off and the worst 1.4; formation energies were 0.5 eV off for Schottky and Frenkel pairs, nearly all in halides, and a like calculation of neutral oxygen vacancies was 0.8 eV off. All those tests but the oxygen vacancies' had VASP's energies for the supercells, and not our DFT code's. The cells weren't relaxed again in our DFT code, which would usually change the energies only slightly. A capture's relaxation and emission peak are more sensitive to that."}, "notes": ["Charges from +1 to −1 were calculated, in a supercell of 60 atoms whose images lie 9.7 Å apart. There, at one mean-value k-point, away from Γ, VASP relaxed ten defect structures with PBEsol, and then, with r²SCAN, the best at each charge that the defect held. A relaxation stops, often at its first step in the second functional, once it is predicted to gain under 4 meV more in the first or 8 meV in the second, and that gain is counted. One that runs out of steps may have up to 50 meV left. The size correction (after Kumagai and Oba) uses a static permittivity of 30 to 37 by axis.", "Only the nearest neighbours are listed, so longer bonds may be left out. In such a compound of Mo, HSE06's gap may be too wide as well as too narrow, and the levels' depths err with it. The edges' error also passes into the formation energies of charged states, and of those with a shallow or localised carrier.", "The remaining notes are on the crystal's structure and ground state.", "The gap in r²SCAN is typically 20 to 30% too narrow, by our tests."], "caution": "Some of these results are doubtful; see the notes after them.", "structure": {"cell": {"a": 5.562, "c": 8.019}, "sites": [["Sr", "4d", 0, 0.5, 0.25], ["Zn", "2a", 0, 0, 0], ["Mo", "2b", 0, 0, 0.5], ["O", "4e", 0, 0, 0.2607], ["O", "8h", 0.2189, 0.302, 0]], "relaxed_in": "r²SCAN", "starting_structure": "a measured one from the Crystallography Open Database"}, "values": {"host_band_gap_eV": 3.64, "stable_charges": [1, 0], "further_charges_may_be_stable": true, "transition_levels": [{"charges": "+1/0", "above_valence_band_eV": 3.12, "below_conduction_band_eV": 0.52, "kind": "electron localised at the defect"}], "formation_energy_with_fermi_level_at_valence_band_top_eV": {"+1": -3.06, "0": 0.06}, "formation_energy_with_fermi_level_in_mid_gap_eV": -1.24, "growth_for_these_energies": {"favours_the_defect": "most", "chemical_potentials_from_elements_at_0_K_eV": {"Al": -3.77, "Zn": -0.02}, "in_equilibrium_with": ["solid ZnO from the Materials Project", "solid Sr₃MoO₆ (structure by analogy)", "solid SrMoO₄ from the Materials Project", "solid Sr₄Zn₅₁ from the Materials Project", "solid Sr₃ZnAl₄O₁₀ (structure by analogy)"]}, "unpaired_electrons": {"+1": 0, "0": 1}, "capture_of_a_carrier": {"charge_before": 0, "captures": "hole", "zero_phonon_line_eV": 3.12, "relaxation_energy_eV": 0.75, "mean_phonon_energy_meV": 75, "huang_rhys_factor": 10.0, "classical_barrier_to_nonradiative_capture_eV": 1.88, "emission_peak_if_radiative_eV": 2.37, "emission_width_at_300_K_eV": 0.59}}, "ground_state": {"method": "r²SCAN", "program": "our DFT code", "energy_above_hull_meV_per_atom": 3, "magnetic_order": "none"}, "notes_on_the_results": {"notes": ["Aligned by the mean electrostatic potential, HSE06's valence-band top lies 0.89 eV below r²SCAN's, and its conduction-band bottom 0.24 eV above r²SCAN's, whose gap is 2.52 eV with the supercell's settings. Unless it is said below, a deep level stays put while those edges move, so its depth changes by that edge's shift.", "The formation energies and levels are from single points in our DFT code with r²SCAN, at the same k-point, on the structures that VASP relaxed: the perfect cell's and the defect's at a charge of +1, and also as the trapped electron distorts it. The elements' energies are our DFT code's too, as the chemical potentials are. The structures, the spins, the orbitals that decide which states count and the relaxation that follows a capture are VASP's. So are r²SCAN's own gap and band edges above, and the energy by which the perfect crystal traps a carrier, which therefore compares only roughly with the energies here.", "At the level (+1/0) the electron is localised on a single Mo (one with 6 O neighbours). Its energy is taken from the orbital that it fills, in the distorted cell with that orbital empty, since r²SCAN would spread it out, and moves with the conduction-band bottom from r²SCAN to HSE06. It isn't known whether the defect can turn negative, since no starting structure put a second electron into the first one's distortion.", "At a charge of +1, it has 6 O at 1.93 to 1.98 Å, where Zn had 6 O at 2.08 Å. At a charge of 0 the defect has the localised electron. 70% of its orbital is on one Mo, with 14% in all on two O nearby. The Mo's 6 bonds to O, of 1.90 to 2.00 Å, lengthen by between 0.00 and 0.07 Å.", "These energies put the crystal 3 meV per atom above its competing phases of other formulas, which is within the functional's error, so it is taken as level with them, which narrows the chemical potentials' range or fixes them.", "At a charge of 0 the defect can capture a hole from the valence-band top, which frees 3.12 eV. The atoms then move, by 1.8 amu^½ Å in mass-weighted distance, and give 0.75 eV to phonons, so the emission peaks at 2.37 eV. Of that relaxation, 0.31 eV is the correction for the cell's size, mostly for the ions' polarisation beyond it. The motion and its forces are only those within the cell. By the forces that set off that motion, the phonons' mean energy is 75 meV, and so the Huang–Rhys factor is 10.0. That makes the band 0.56 eV wide at half its height in the cold, and 0.59 eV at 300 K. The two states' parabolas cross 1.9 eV up, which is the classical barrier to capture without light. Any error in HSE06's gap passes into these energies. Stiff modes rule the phonons' mean energy, so the Huang–Rhys factor is a lower bound. The hole is taken from its band's edge, though by this method it first traps itself in this crystal, by 0.40 eV, which would lower the zero-phonon line by as much. In our tests in GaN, this method's emission peaks were 0.15 to 0.9 eV too low.", "At a charge of −1 the extra electrons spread widely from each of the search's usual starting structures that settled in PBEsol, whose conduction band lies too low. So four distorted starting structures were relaxed again at a k-point where that band lies 0.05 eV higher. None gave a settled structure with those electrons localised in the gap. A DX centre isn't ruled out.", "By this method an electron also traps itself in the perfect crystal, by 0.37 eV, so no more than the rest of its depth binds it to the defect.", "O₂ is taken as no richer than at 1000 K and 1 bar, and all else is at 0 K. With the Fermi level less than 3.06 eV above the valence-band top its energy is below zero, so it would form until it had pushed the Fermi level back."]}, "run_times": {"this_property": ["Our DFT code, r²SCAN single point, 4 runs: from 12 s (10 atoms, 4×4×4 k-mesh) to 52 s (60 atoms, 1 k-point, charged cell) on 4 vCPUs, summing to 2.1 min.", "Our DFT code, HSE06 single point with band energies (10 atoms, 4×4×4 k-mesh, bands at 4 k-points): 35 s on 16 vCPUs (AMD EPYC).", "Our DFT code, r²SCAN single point with band energies (10 atoms, 6×6×6 k-mesh, bands at 4 k-points): 8 s on 4 vCPUs (AMD EPYC).", "Our DFT code, r²SCAN DFPT Γ-point phonons, permittivity and Born charges with their ground state (10 atoms, 5×5×5 k-mesh, further k-points of its own for the field's response): 21 s on 16 vCPUs (AMD EPYC).", "pydefect, finite-size charge corrections, 17 runs: 2 to 3 s each on 4 vCPUs, summing to 43 s.", "Our DFT code, r²SCAN single point with band energies (10 atoms, 6×6×6 k-mesh, bands at 16 k-points): 20 s on 4 vCPUs (Intel Xeon).", "Its runs, timed or not, include those on the perfect crystal, and any on an element, but not those behind its hull of competing phases."]}}